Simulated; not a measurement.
{"formula": "Sr3CaCu2", "space_group": "C2/m", "property": "electric field gradients and quadrupole couplings", "method": {"name": "r²SCAN", "program": "dft", "known_error": "These runs use the DFT code's usual PAW data, as the ground state did."}, "notes": ["The gradients are for atoms at rest. Vzz is the tensor's principal value of largest size. A coupling is the size of eQVzz/h, for the isotope's tabulated quadrupole moment Q (Stone, IAEA, INDC(NDS)-0833, 2021). A site's number counts its element's sites in the structure's order.", "The gradients are those of the magnetic state, whose order, uneven filling of the orbitals or slight distortion can give a site a gradient or an asymmetry that the structure's symmetry forbids. Where it makes a site's atoms differ, the largest is given. An NQR line leaves out the hyperfine field of that order, which would split it."], "caution": "Some of these results are doubtful; see the notes after them.", "values": {"sites": {"Sr1": {"Vzz_1e21_V_per_m2": -3.15, "asymmetry": 0.64, "isotope": "87Sr", "quadrupole_coupling_size_MHz": 23.2, "highest_NQR_line_MHz": 3.74}, "Sr2": {"Vzz_1e21_V_per_m2": -2.82, "asymmetry": 0.78, "isotope": "87Sr", "quadrupole_coupling_size_MHz": 20.8, "highest_NQR_line_MHz": 3.29}, "Sr3": {"Vzz_1e21_V_per_m2": 2.91, "asymmetry": 0.77, "isotope": "87Sr", "quadrupole_coupling_size_MHz": 21.4, "highest_NQR_line_MHz": 3.39}, "Ca": {"Vzz_1e21_V_per_m2": 1.88, "asymmetry": 0.41, "isotope": "43Ca", "quadrupole_coupling_size_MHz": 1.86, "highest_NQR_line_MHz": 0.391}, "Cu1": {"Vzz_1e21_V_per_m2": 3.69, "asymmetry": 0.75, "Vzz_axis": "at 84° to its shortest bond (to Cu)", "isotope": "63Cu", "quadrupole_coupling_size_MHz": 19.7, "highest_NQR_line_MHz": 10.7}, "Cu2": {"Vzz_1e21_V_per_m2": 3.55, "asymmetry": 0.82, "Vzz_axis": "at 89° to its shortest bond (to Cu)", "isotope": "63Cu", "quadrupole_coupling_size_MHz": 18.9, "highest_NQR_line_MHz": 10.5}}}, "structure": {"cell": {"a": 18.702, "b": 4.274, "c": 13.353, "beta": 124.64}, "sites": [["Sr", "4i", 0.086, 0, 0.4376], ["Sr", "4i", 0.0856, 0, 0.947], ["Sr", "4i", 0.3368, 0, 0.2458], ["Ca", "4i", 0.3359, 0, 0.7348], ["Cu", "4i", 0.2614, 0, 0.4647], ["Cu", "4i", 0.2621, 0, 0.9675]], "relaxed_in": "r²SCAN", "starting_structure": "a calculated one from the Alexandria database"}, "ground_state": {"method": "r²SCAN", "program": "dft", "energy_above_hull_meV_per_atom": null, "magnetic_order": "ferromagnetic", "kind_of_order_is_decided_in_this_method": false}, "notes_on_the_results": {"notes": ["At Cu1, a coarser mesh of k-points changes the gradient by 6%.", "At Sr1, Sr2, Sr3 and Ca, a coarser mesh of k-points may change the gradient by up to a quarter, or by 0.04 × 10²¹ V/m² where it is small.", "Where the asymmetry is near 1, Vzz's sign and axis say little.", "The remaining notes are on the crystal's structure and ground state.", "The magnetic order is undecided, since no order with opposed spins was tried. DFT often gives a metal weak moments that the real one lacks, so this one's may not be real.", "We don't give the energy above the hull, which is in doubt."]}, "run_times": {"this_property": ["r²SCAN single point with electric field gradients (12 atoms, 450 k-points, spin-polarised): 2.6 min on 16 vCPUs (Intel Xeon).", "r²SCAN single point with electric field gradients on a coarser k-mesh as a check (12 atoms, 240 k-points, spin-polarised): 3.7 min on 16 vCPUs (Intel Xeon).", "Together these used 1.7 vCPU-hours."]}}